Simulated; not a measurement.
{"fragment": "HF", "formula": "HF", "face": "tetragonal MoSi₂(112)", "about": "Part of a network of reactions for the thermal atomic layer deposition of MoSi2 on itself. The slab was cut from the crystal at rev-vdW-DF2's lattice (a = 3.215, c = 7.867 Å), and is 8.3 Å thick, with its lowest 57% of atoms held and Si outermost. In rev-vdW-DF2 it had the lowest surface energy of 19 endings of 9 low-index faces that aren't polar, each in its smallest cell, at chemical potentials midway between those of the film's equilibria with its two neighbouring solids. In rev-vdW-DF2's tests of this slab with Cl, CO and an adatom, a finer k-mesh than the energies' moved an energy of adsorption by up to 0.02 eV (1.8%), a wider cell (where the site was the same) by 0.03 eV (2.3%), and more held layers by 0.09 eV (7.4%), where the percentages are of those energies' mean size. Its outer atoms shift off their symmetric places, in patterns that lie within 0.02 eV a cell of one another. The film is taken to be this form of the crystal, though it may grow in another, or be amorphous.", "method": "Plane-wave PAW DFT. rev-vdW-DF2 made the structures and vibrations, from starts that learned potentials proposed, and r²SCAN+rVV10, optB88-vdW and RPBE are single points on those structures. optB88-vdW is close kin to rev-vdW-DF2, so their agreement shows little, and RPBE has no dispersion, so it binds large fragments too weakly. A star marks what is adsorbed. Each fragment is alone in its cell on a clean face, where a film that grows is crowded and rough. Energies are electronic, with no zero-point energy unless they say so. The slab is Mo24Si60, with its lowest 48 atoms held, in a cell of 1.24 nm² by 25 Å, with a dipole correction. Its k-mesh is 2×2 shifted for structures and 3×3 for energies, which are extrapolated from a Gaussian smearing of 0.2 eV. Each energy had a search for lower electronic states. rev-vdW-DF2's also tested for a magnet, and the other methods have spin only where it found one. Free molecules and solids were relaxed in rev-vdW-DF2 too, in cells and meshes of their own, and each method has one cutoff for them and the slab. Atoms count as bonded within 1.22 times the sum of their covalent radii plus 0.1 Å, and hollows of different stacking aren't told apart. Wavenumbers are with the slab held still, so by the reduced mass the stretch of a bond to one of its atoms is too low, by up to about half where that atom is much the lighter.", "search": "The learned potential PET-MAD relaxed 32 starts, which were made by docking it at random sites. It then tried 16 changes to the lowest. Another learned potential relaxed 48 more starts. DFT relaxed 5 of the proposed structures.", "known_errors": ["Against 9 binding energies of H, O and small molecules on Ru, Rh and Ir, derived from measurements, the mean absolute error was 0.33 eV (29% of the mean size) in rev-vdW-DF2, 0.49 (43%) in r²SCAN+rVV10, 0.33 (29%) in optB88-vdW and 0.29 (25%) in RPBE. In rev-vdW-DF2, all of them were too strong. RPBE's error is mostly that of NH₃ and two alkanes, which it binds too weakly or not at all. In rev-vdW-DF2, 7 differences between them of over 0.2 eV (0.61 on average) were 25% off, and 100% had the right sign. So rev-vdW-DF2 missed our pass mark (0.2 eV and 25%, with differences under 50% off and 85% right in sign). Trends between faces are barely tested. No measured case had a halogen, a precursor or a large ligand, or was on Mo or a compound.", "A random 75 early fragments were searched again, about three times as hard and from another seed. In rev-vdW-DF2 that found a state over 0.1 eV lower (3% of a mean formation energy) in 6 of them, by at most 0.8 eV. The larger ones among them had had about 50 to 65 starts on PET-MAD, where later ones have 112."], "adsorption_energy_eV": {"reaction": "HF(g) → HF*", "rev-vdW-DF2": -0.26, "r²SCAN+rVV10": -0.3, "optB88-vdW": -0.28, "RPBE": -0.09, "range": "0.21 eV, 90% of their mean size (0.04 eV without RPBE)", "signs": "agree"}, "desorption": {"about": "Whole, by detailed balance with an ideal gas, assuming that every collision sticks with no barrier, on 15 sites a nm². It may react sooner. The adsorbate's atoms vibrate harmonically on a rigid slab, with imaginary modes and those under 50 cm⁻¹ raised to that, which understates the entropy of what is loosely bound.", "°C": [200, 300, 400], "rev-vdW-DF2_zero_point_change_on_adsorbing_eV": 0.03, "free_energy_of_adsorption_at_10_Pa_eV": {"rev-vdW-DF2": [0.67, 0.85, 1.04], "r²SCAN+rVV10": [0.63, 0.81, 1.0], "optB88-vdW": [0.65, 0.83, 1.02], "RPBE": [0.84, 1.02, 1.21]}, "log10_rate_constant_per_s": {"rev-vdW-DF2": [11.4, 11.7, 11.9], "r²SCAN+rVV10": [10.9, 11.4, 11.6], "optB88-vdW": [11.2, 11.5, 11.8], "RPBE": [13.2, 13.2, 13.2], "range": [2.3, 1.8, 1.6], "range_without_RPBE": [0.5, 0.3, 0.3]}}, "in_rev-vdW-DF2": {"bonded": "no bond to the slab", "bonds_to_the_slab_Å": "none, and the nearest contact is 2.60 Å", "own_bonds_Å": {"F1–H2": 0.95}, "bader_charge_e": -0.09, "bader_charges_e": {"F1": -0.73, "H2": 0.64}, "work_function_eV": {"clean": 4.58, "with_it": 4.96}, "largest_move_of_a_slab_atom_Å": 0.07, "wavenumbers_cm-1": "26 50 92 320 391 3531", "structure_Å": "F1 0.00 0.00 2.37; H2 0.22 -0.53 1.61"}, "run_times": ["a search for a fragment's poses with the learned potential PET-MAD (86 atoms): 146 s on 16 vCPUs (AMD EPYC).", "relaxations with a learned potential, and not DFT (86 atoms): 7 s on one shared H100.", "rev-vdW-DF2 relaxation of a slab, 6 runs (84 to 86 atoms): 23 to 115 s each on 16 vCPUs (AMD EPYC, Intel Xeon).", "rev-vdW-DF2 single point on a slab, with a search for lower electronic states, 3 runs (84 to 86 atoms): 16 to 242 s each on 16 vCPUs (AMD EPYC).", "r²SCAN+rVV10 single point on a slab, with a search for lower electronic states, 2 runs (84 to 86 atoms): 87 to 92 s each on 16 vCPUs (AMD EPYC).", "optB88-vdW single point on a slab, with a search for lower electronic states, 2 runs (84 to 86 atoms): 29 to 43 s each on 16 vCPUs (AMD EPYC).", "RPBE single point on a slab, with a search for lower electronic states, 2 runs (84 to 86 atoms): 41 to 45 s each on 16 vCPUs (AMD EPYC, Intel Xeon).", "rev-vdW-DF2 force constants of an adsorbate by finite differences in the DFT code (86 atoms): 169 s on 16 vCPUs (AMD EPYC)."]}